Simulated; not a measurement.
{"fragment": "CCCHO", "formula": "C3HO", "face": "Rh(100)", "about": "Part of a network of reactions for the thermal atomic layer deposition of Rh on itself. The slab was cut from the crystal at rev-vdW-DF2's lattice (a = 3.811 Å), and is 7.6 Å thick, with its lowest 60% of atoms held. In rev-vdW-DF2 its surface energy is 14% above that of the lowest face that was tried, (111). In rev-vdW-DF2's tests of this slab with Cl, CO and an adatom, a finer k-mesh than the energies' moved an energy of adsorption by up to 0.01 eV (0.6%), a wider cell (where the site was the same) by 0.007 eV (0.4%), and more held layers by 0.02 eV (1.1%), where the percentages are of those energies' mean size.", "method": "Plane-wave PAW DFT. rev-vdW-DF2 made the structures and vibrations, from starts that learned potentials proposed, and r²SCAN+rVV10, optB88-vdW and RPBE are single points on those structures. optB88-vdW is close kin to rev-vdW-DF2, so their agreement shows little, and RPBE has no dispersion, so it binds large fragments too weakly. A star marks what is adsorbed. Each fragment is alone in its cell on a clean face, where a film that grows is crowded and rough. Energies are electronic, with no zero-point energy unless they say so. The slab is Rh80, with its lowest 48 atoms held, in a cell of 1.16 nm² by 25 Å, with a dipole correction. Its k-mesh is 2×2 shifted for structures and 3×3 for energies, which are extrapolated from a Gaussian smearing of 0.2 eV. Each energy had a search for lower electronic states. rev-vdW-DF2's also tested for a magnet, and the other methods have spin only where it found one. Free molecules and solids were relaxed in rev-vdW-DF2 too, in cells and meshes of their own, and each method has one cutoff for them and the slab. Atoms count as bonded within 1.22 times the sum of their covalent radii plus 0.1 Å, and hollows of different stacking aren't told apart. Wavenumbers are with the slab held still, so by the reduced mass the stretch of a bond to one of its atoms is too low, by up to about half where that atom is much the lighter.", "search": "The learned potential PET-MAD relaxed 112 starts, which were made by docking it at random sites. It then tried 64 changes to the lowest. Another learned potential relaxed 144 more starts. DFT relaxed 5 of the proposed structures.", "known_errors": ["Against 9 binding energies of H, O and small molecules on Ru, Rh and Ir, derived from measurements, the mean absolute error was 0.33 eV (29% of the mean size) in rev-vdW-DF2, 0.49 (43%) in r²SCAN+rVV10, 0.33 (29%) in optB88-vdW and 0.29 (25%) in RPBE. In rev-vdW-DF2, all of them were too strong. RPBE's error is mostly that of NH₃ and two alkanes, which it binds too weakly or not at all. In rev-vdW-DF2, 7 differences between them of over 0.2 eV (0.61 on average) were 25% off, and 100% had the right sign. So rev-vdW-DF2 missed our pass mark (0.2 eV and 25%, with differences under 50% off and 85% right in sign). Trends between faces are barely tested. No measured case had a halogen, a precursor or a large ligand, or was on Mo or a compound.", "A random 75 early fragments were searched again, about three times as hard and from another seed. In rev-vdW-DF2 that found a state over 0.1 eV lower (3% of a mean formation energy) in 6 of them, by at most 0.8 eV. The larger ones among them had had about 50 to 65 starts on PET-MAD, where later ones have 112."], "formation_energy_eV": {"reaction": "3 CH4(g) + H2O(g) → CCCHO* + 6.5 H2(g)", "rev-vdW-DF2": 3.53, "r²SCAN+rVV10": 3.74, "optB88-vdW": 3.6, "RPBE": 4.96, "range": "1.43 eV, 36% of their mean size (0.21 eV without RPBE)", "signs": "agree"}, "in_rev-vdW-DF2": {"bonded": "C to 4 Rh; C to 2 Rh; C to 1 Rh; O to 2 Rh", "bonds_to_the_slab_Å": {"C1–Rh(s)": [2.03, 2.04, 2.31, 2.33], "C2–Rh(s)": [2.0, 2.13], "C3–Rh(s)": [2.23], "O5–Rh(s)": [2.13, 2.25]}, "own_bonds_Å": {"C1–C2": 1.39, "C2–C3": 1.43, "C3–H4": 1.1, "C3–O5": 1.35}, "bader_charge_e": -0.87, "bader_charges_e": {"C1": -0.29, "C2": -0.26, "C3": 0.57, "H4": 0.09, "O5": -0.99}, "work_function_eV": {"clean": 5.37, "with_it": 5.21}, "d_band_centre_of_the_bonded_atoms_when_clean_eV": -1.7, "largest_move_of_a_slab_atom_Å": 0.13, "wavenumbers_cm-1": "172 202 271 351 369 407 450 462 612 802 932 1088 1268 1407 3009", "poses_and_their_eV_above_it_on_the_structures_mesh": [["C to 4 Rh; C to 2 Rh; C to 1 Rh; O to 2 Rh", 0.0], ["C to 4 Rh; C to 2 Rh", 0.51]], "structure_Å": "C1 0.00 0.00 1.05; C2 -1.30 0.14 1.50; C3 -2.45 -0.59 1.94; H4 -2.39 -1.32 2.76; O5 -3.70 -0.14 1.69; Rh(s) -1.53 -1.44 0.09; Rh(s) -1.49 1.46 0.01; Rh(s) 1.18 -1.35 0.10; Rh(s) 1.20 1.34 0.09; Rh(s) -4.22 -1.42 0.07; Rh(s) -4.17 1.36 0.08"}, "run_times": ["a search for a fragment's poses with the learned potential PET-MAD (85 atoms): 719 s on 16 vCPUs (Intel Xeon).", "relaxations with a learned potential, and not DFT (85 atoms): 17 s on one shared H100.", "rev-vdW-DF2 relaxation of a slab, 6 runs (80 to 85 atoms): 67 to 358 s each on 16 vCPUs (Intel Xeon).", "rev-vdW-DF2 single point on a slab, with a search for lower electronic states, 3 runs (80 to 85 atoms): 36 to 694 s each on 16 vCPUs (AMD EPYC, Intel Xeon).", "r²SCAN+rVV10 single point on a slab, with a search for lower electronic states, 2 runs (80 to 85 atoms): 157 to 415 s each on 16 vCPUs (AMD EPYC, Intel Xeon).", "optB88-vdW single point on a slab, with a search for lower electronic states, 2 runs (80 to 85 atoms): 129 to 199 s each on 16 vCPUs (Intel Xeon).", "RPBE single point on a slab, with a search for lower electronic states, 2 runs (80 to 85 atoms): 42 to 153 s each on 16 vCPUs (AMD EPYC, Intel Xeon).", "rev-vdW-DF2 force constants of an adsorbate by finite differences in the DFT code (85 atoms): 521 s on 16 vCPUs (AMD EPYC)."]}